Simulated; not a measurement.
{"formula": "CuP2O6", "space_group": "C2/c", "property": "lattice thermal conductivity", "of": {"temperature_K": 600}, "method": {"name": "the phonons' Boltzmann equation with three-phonon, four-phonon and isotope scattering but none by spins, and wave-like tunnelling between branches, on forces from r²SCAN", "program": "The DFT code, phono3py 4.13 and FourPhonon 1.3, with our own scripts for the force constants", "known_error": "In our tests near 300 K, some in PBEsol, crystals that were too anharmonic for this method or had imaginary modes came out at 0.3 to 4 times the measured value."}, "notes": ["An element's sites are numbered in the order in which the structure lists them.", "Wavevectors q are in the reciprocal axes of the conventional cell.", "The remaining notes are on the crystal's structure and ground state.", "r²SCAN can choose the wrong magnetic order, or give one to a crystal that really has none."], "caution": "Some of these results are doubtful; see the notes after them.", "structure": {"cell": {"a": 12.777, "b": 8.054, "c": 9.526, "beta": 118.61}, "sites": [["Cu", "4c", 0.25, 0.25, 0], ["Cu", "4e", 0, 0.5544, 0.25], ["P", "8f", 0.0113, 0.2432, 0.4769], ["P", "8f", 0.1865, 0.0052, 0.1959], ["O", "8f", 0.0364, 0.2674, 0.9078], ["O", "8f", 0.0451, 0.3882, 0.4127], ["O", "8f", 0.0823, 0.1329, 0.1685], ["O", "8f", 0.125, 0.1245, 0.5528], ["O", "8f", 0.2196, 0.4078, 0.8284], ["O", "8f", 0.2263, 0.0705, 0.8542]], "relaxed_in": "r²SCAN", "starting_structure": "a measured one from the Crystallography Open Database"}, "values": {"conductivity_W_per_m_K": null}, "ground_state": {"method": "r²SCAN", "program": "dft", "energy_above_hull_meV_per_atom": 0, "magnetic_order": "antiferromagnetic", "kind_of_order_is_decided_in_this_method": false}, "notes_on_the_results": {"notes": ["The conductivity isn't settled, since the calculation gives its phonons a mean width of 9.4% of their frequencies, which is too wide for the method, whose limit is 8%. That width may be the method's error, since the crystal has stiff bonds, with phonons up to 1360 cm⁻¹, and where such bonds swing, as in a molecular ion, this method can overstate four-phonon scattering. Without four-phonon scattering, whose calculated rates are unsure once they are so high, the mean width would be 4.1%. The fitted force constants give no imaginary phonon.", "The solution itself came to 1.23 W/(m K), as a mean over directions. That and the figures below may be far off, and count as no values. In our tests, crystals that were too anharmonic mostly came out at 0.4 to 0.9 times their measured conductivities, but CuI at 4 times. The force constants were fitted to the forces in 70 randomly displaced supercells, with Born charges found by perturbation theory with PBEsol+U, on the crystal as relaxed in that, with a U of 7 eV on Cu.", "By direction, the solution came to 0.84 W/(m K) along a, 1.44 along b and 1.36 along c, and its principal values are 0.82, 1.42 and 1.44. The lowest lies 10° from a.", "The forces are those of the antiferromagnetic state that was calculated, at 0 K. Its spins then have less symmetry than the crystal, so the fit averages the force constants over their domains, and misses the harmonic forces by 0.3%. Heat that the spins carry is left out, and so is their scattering of phonons. That scattering would lower the lattice's part, above all where the spins are disordered. In our test at 300 K, MnF₂, MnO and MnTe, and NiO and Fe₂O₃ with a U, came out at 0.7 to 1.4 times their measured conductivities, but Cr₂O₃ at 3.4 times.", "The heat capacity is 2.94 MJ/(m³ K). In displacements as large as classical thermal motion's, the cubic forces are 19% of the harmonic ones. The strongest bonds set that figure, which says little of a loosely held atom. Over all the modes, most of which carry little heat, the phonons' widths are on average 9.4% of their frequencies, and would be 4.1% without four-phonon scattering. Four-phonon collisions make 43% of the scattering of those that carry the heat.", "Half of the heat is carried by phonons below 118 cm⁻¹, and nine tenths below 564, in a spectrum that reaches 1360 and whose widest gap runs from 795 to 911. Half is carried by free paths of over 0.77 nm, in modes that hold 4.3% of the heat capacity. Half is carried by phonons that are faster than 1.7 km/s, and half by those that live longer than 0.53 ps. These medians follow whichever modes still carry the heat, so more scattering can raise them.", "By frequency, in steps of 200 cm⁻¹ from zero, the shares of the heat are 67, 18, 6, 2, 0 and 5%, with 2% above 1200. By branch, counted from the lowest at each wavevector, the first 6 carry 13, 13, 7, 2, 5 and 2%, and the other 102 together 58%.", "These are the 8 modes with the largest shares of the heat on this mesh of 150 wavevectors, each with its number of equivalent wavevectors, its frequency, speed and lifetime, and their joint share: branch 3 at q = (1/3, 0, −1/5), ×2, 43 cm⁻¹, 4.9 km/s, 1.8 ps, 2.9%; branch 2 at q = (0, 0, 1/5), ×2, 34 cm⁻¹, 4.1 km/s, 2.7 ps, 2.6%; branch 1 at q = (0, 1/5, 0), ×2, 21 cm⁻¹, 2.6 km/s, 4.6 ps, 2.1%; branch 1 at q = (0, 1/5, 1/5), ×4, 31 cm⁻¹, 2.8 km/s, 2.2 ps, 1.9%; branch 2 at q = (0, 1/5, 0), ×2, 34 cm⁻¹, 3.9 km/s, 1.8 ps, 1.8%; branch 2 at q = (1/3, 1/5, 0), ×4, 40 cm⁻¹, 2.9 km/s, 1.7 ps, 1.6%; branch 2 at q = (0, 1/5, 1/5), ×4, 38 cm⁻¹, 3.1 km/s, 1.4 ps, 1.5%; branch 2 at q = (1/3, 1/5, −1/5), ×4, 39 cm⁻¹, 3.1 km/s, 1.3 ps, 1.4%. The modes nearest Γ also stand for the longer waves that the mesh misses, so their shares, and those of the lowest frequencies, depend on the mesh. The four-phonon rates are sampled at random, so the lifetime and share of a mode that is scattered mostly that way can be far off.", "It would be 40% higher without four-phonon scattering, the same with one isotope of each element, and the same by relaxation times, which treat every collision as resisting the flow. Tunnelling between modes gives 71% of it, or 0.87 W/(m K), which is left out of the shares of the heat above. Our own correction for the longest sound waves, which phono3py's mesh samples poorly, gives 3% of the conductivity. In grains of 100 nm, whose walls scatter every phonon, it is 1.22 W/(m K), or 99% as much. Of the heat in those grains, tunnelling aside, half is carried below 121 cm⁻¹ and nine tenths below 568, and the lowest three branches carry 32%. With the bulk crystal's tunnelling, the conductivity within such a grain is 0.83 W/(m K) along a, 1.43 along b and 1.35 along c. Tunnelling isn't calculated again for the mean values without four-phonon scattering, with one isotope of each element and in grains, but is held at 0.87 W/(m K).", "By the fitted force constants, the lowest optical mode at Γ is 55 cm⁻¹, with 91% of its kinetic energy on O (35% on O4 and 32% on O3); and the lowest mode of the waves that double the cell, at the zone-boundary point q = (1, 0, 0), is 33 cm⁻¹, with 74% of its kinetic energy on O (27% on O4 and 26% on O3) and 23% on Cu (15% on Cu1). Under 40 cm⁻¹ the fit can be off by tens of cm⁻¹, and can hide a weak instability.", "At 600 K its phonons are strongly damped. Heat then also shifts their frequencies, which is left out, and can change the value by a third or more. The widths and the four-phonon share may be too high, and the conductivity too low, since the crystal has stiff bonds, with phonons up to 1360 cm⁻¹, and where such bonds swing, as in a molecular ion, this method can overstate four-phonon scattering.", "A separate calculation of its harmonic spectrum, by frozen waves, found no imaginary mode at its own wavevectors.", "The remaining notes are on the crystal's structure and ground state.", "The magnetic order is undecided, since the lowest states are too close to rank with confidence.", "The gap depends on the order: in r²SCAN and on the same k-points, another state, with a net moment of 0.5 μB per formula unit, has a gap that is 0.06 eV narrower.", "Without a U, the gap in r²SCAN of a compound with moments on an open d shell can be several times too narrow."]}, "run_times": {"this_property": ["Drawing of randomly displaced supercells: 6 s on 4 vCPUs (Intel Xeon).", "r²SCAN single point, 74 runs (spin-polarised): from 25 s (108 atoms, 4 k-points) to 2.9 min (180 atoms, 9 k-points) on 16 vCPUs (AMD EPYC), summing to 91 min.", "PBEsol+U single point, 3 runs (36 atoms, spin-polarised): from 23 s (24 k-points) to 83 s (100 k-points) on 16 vCPUs (AMD EPYC), summing to 2.2 min.", "PBEsol+U search for the lowest filling of the orbitals (36 atoms, 9 k-points, spin-polarised, light settings): 46 s on 4 vCPUs (AMD EPYC).", "PBEsol+U relaxation (36 atoms, 24 k-points, spin-polarised, 8 steps): 52 s on 16 vCPUs (AMD EPYC).", "PBEsol+U single point with band energies, 2 runs (36 atoms, 100 k-points, spin-polarised): 2.8 min (bands at 108 k-points) and 3.0 min (bands at 125 k-points) on 16 vCPUs (AMD EPYC).", "PBEsol+U DFPT permittivity and Born charges with their ground state (36 atoms, 45 k-points, 96-point k-mesh for the field's response in a reduced basis, spin-polarised): 13 min on 16 vCPUs (AMD EPYC).", "phono3py and FourPhonon, phonon Boltzmann transport with three-phonon scattering and randomly sampled four-phonon processes, after a fit of force constants to given forces (36 atoms, 150 three-phonon q-points): 11 min on 16 vCPUs (AMD EPYC).", "Together these used 33 vCPU-hours."]}}